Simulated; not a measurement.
{"formula": "Ba2LuWO6", "space_group": "R-3m", "property": "Bader charges", "method": {"name": "r²SCAN+U (U = 3 eV on W), with Bader's analysis of the density", "program": "our DFT code", "known_error": "In our tests on over 100 crystals, our DFT code's and VASP's mean charges of an element differed by 0.01 e in the median, and by about 0.3 e at most, in perchlorates, where our DFT code's match a calculation with all the electrons."}, "notes": ["A Bader charge is not an oxidation state: in a salt it's usually smaller, and in an alloy it also counts how the atoms share the space.", "Our own script averages the atoms' charges, and gives any maximum of the density on a bond between two like atoms of a non-metal or metalloid to those atoms.", "The values leave out spin–orbit coupling.", "The remaining notes are on the crystal's structure and ground state.", "The gap in r²SCAN+U may be too narrow, but a U on Mo or W can also open a gap in a crystal that is really a metal.", "The magnetic orders were compared without spin–orbit coupling, which is strong on W, and can change which is lowest.", "r²SCAN+U can choose the wrong magnetic order, or give one to a crystal that really has none.", "A U can give moments to a compound with one d electron that really has none, as it does the metal SrVO₃, and VO₂, whose ions really pair.", "With a U, an order of the d orbitals can distort a crystal far more than it really does."], "caution": "The crystal's structure or ground state is in some doubt; see the notes after the results.", "structure": {"cell": {"a": 5.942, "c": 14.274}, "sites": [["Ba", "6c", 0, 0, 0.2511], ["Lu", "3a", 0, 0, 0], ["W", "3b", 0, 0, 0.5], ["O", "18h", 0.1596, 0.8404, 0.5777]], "relaxed_in": "r²SCAN+U (U = 3 eV on W)", "starting_structure": "a calculated one, made by putting other elements into a structure from the Materials Project or the Crystallography Open Database and relaxing it with the learned potential PET-OMat"}, "values": {"mean_charges_e": {"Ba": 1.58, "Lu": 2.17, "W": 2.86, "O": -1.37}, "mean_basin_volumes_Å3": {"Ba": 22.3, "Lu": 11.3, "W": 9.4, "O": 13.3}}, "ground_state": {"method": "r²SCAN+U", "program": "our DFT code", "energy_above_hull_meV_per_atom": 6, "magnetic_order": "antiferromagnetic"}, "notes_on_the_results": {"notes": ["The remaining notes are on the crystal's structure and ground state.", "The crystal's relaxation began in space group I4/mmm with 10 atoms in the primitive cell, and didn't keep that symmetry.", "The lowest calculated mixture of competing phases rests on the fitted energy of W, with which that metal's compounds are usually off by 0.1 eV for each of its atoms, and seldom by over 0.3. Alloys and other metal-rich compounds of W are left out in r²SCAN+U, and one of them might lower the mixture."]}, "run_times": {"this_property": ["Our DFT code, r²SCAN+U single point with Bader charges (20 atoms, 147 k-points, spin-polarised): 60 s on 16 vCPUs (Intel Xeon)."]}}